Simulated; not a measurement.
{"formula": "SrV4O10", "space_group": "P-1", "property": "pair of antisites", "of": {"defect": "Sr and V on each other's sites", "ends_as": "another defect, in which an exchanged atom lies far from the site that it was given", "charge": 0}, "method": {"name": "r²SCAN+U (U = 1 eV on V) supercell, relaxed in a fixed cell", "program": "dft", "known_error": "It wasn't checked against measurement; in our tests larger cells changed it by up to 0.52 eV, and may change it by more where the two atoms aren't neighbours or leave their sites."}, "notes": ["Two nearby atoms of unlike elements, from among Sr and V, were exchanged in a ferromagnetic supercell of 90 atoms that repeats every 10.9 Å, and all atoms were relaxed in the fixed cell.", "Only the neutral defect was calculated, though in a crystal with a gap a charged one may cost less.", "An element's sites are numbered in the order in which the structure lists them.", "The remaining notes are on the crystal's structure and ground state.", "r²SCAN+U can choose the wrong magnetic order, or give one to a crystal that really has none.", "A U can give moments to a compound with one d electron that really has none, as it does the metal SrVO₃, and VO₂, whose ions really pair."], "caution": "Some of these results are doubtful; see the notes after them.", "values": {"energy_to_exchange_two_nearby_atoms_eV": 2.55}, "structure": {"cell": {"a": 6.155, "b": 7.34, "c": 8.951, "alpha": 89.88, "beta": 87.73, "gamma": 72.61}, "sites": [["Sr", "2i", 0.1812, 0.2065, 0.0158], ["V", "2i", 0.1188, 0.9655, 0.6609], ["V", "2i", 0.1335, 0.4709, 0.6604], ["V", "2i", 0.4578, 0.3808, 0.3394], ["V", "2i", 0.4736, 0.8872, 0.3359], ["O", "2i", 0.075, 0.4938, 0.8424], ["O", "2i", 0.0836, 0.9644, 0.8447], ["O", "2i", 0.1564, 0.9655, 0.397], ["O", "2i", 0.1743, 0.4532, 0.4095], ["O", "2i", 0.198, 0.1934, 0.6458], ["O", "2i", 0.2044, 0.7052, 0.6292], ["O", "2i", 0.4344, 0.3631, 0.1625], ["O", "2i", 0.4506, 0.9186, 0.1544], ["O", "2i", 0.4698, 0.8777, 0.6019], ["O", "2i", 0.4704, 0.3874, 0.6327]], "relaxed_in": "r²SCAN+U (U = 1 eV on V)", "starting_structure": "a calculated one from the Materials Project"}, "ground_state": {"method": "r²SCAN+U", "program": "dft", "energy_above_hull_meV_per_atom": 0, "magnetic_order": "ferromagnetic", "kind_of_order_is_decided_in_this_method": false}, "notes_on_the_results": {"notes": ["The cheapest pair is Sr–V3 (3.83 Å), whose exchange takes 2.55 eV.", "The exchanged V ends 1.2 Å and the exchanged Sr ends 1.0 Å from the site that it was given, so the energy is that of what the swap turns into, and not of a plain pair of antisites. The distances that shorten by 0.4 Å or more, to under 3.6 Å, are 1 O–V from 2.59 to 1.59 Å, 2 O–V from 2.59 to 1.91 Å, 2 O–V from 2.61 to 2.09 Å, 1 Sr–V from 4.18 to 3.58 Å, 1 O–Sr from 3.59 to 2.90 Å, 1 V–V from 3.85 to 3.43 Å and 11 more, which may include new bonds. In all, 1 V, 1 Sr and 1 O move by 1.0 to 2.0 Å.", "The exchanged atoms' moments: V +0.7 μB, against +0.1 on its own site. Each is counted in a sphere whose size follows the atom's shortest bond, so part of a change can come from that. The crystal's gap in r²SCAN+U is 1.21 eV, and the swap leaves no level deep in it, and no free electrons or holes. Its empty levels lie down to about 0.3 eV under the conduction band, and its filled levels lie up to about 0.2 eV above the valence band.", "With a U, electrons can settle in several states. Those beside the swap weren't fully searched, and no start moved an electron between atoms, so a lower state may have been missed.", "A learned potential (PET-OMat) gave DFT its first guesses. It also pushed the atoms around this pair to look for other minima, and the lowest that it reached in that way led DFT to a higher form. Also relaxed: Sr–V3 (3.83 Å) from a pushed guess, 0.08 eV higher; Sr–V2 (3.70 Å), 0.84 eV higher; Sr–V1 (3.79 Å) from its first guess, 1.04 eV higher; Sr–V1 (3.79 Å) from a pushed guess, 1.10 eV higher; Sr–V4 (3.67 Å), 1.27 eV higher. Further pairs were relaxed only with that potential, which puts Sr–V1 (3.73 Å), Sr–V2 (3.82 Å) and Sr–V4 (3.85 Å) higher, though it can misrank them.", "The remaining notes are on the crystal's structure and ground state.", "The magnetic order is undecided, since the lowest states are too close to rank with confidence."]}, "run_times": {"this_property": ["The learned potential PET-OMat, relaxations of a supercell with an antisite pair (90 atoms, 7 defect positions): 4.3 min on 16 vCPUs (AMD EPYC).", "r²SCAN+U relaxation in a fixed cell, 7 runs (90 atoms, 8 k-points, spin-polarised): from 2.4 min (7 steps) to 9.1 min (22 steps) on 16 vCPUs (AMD EPYC), summing to 34 min.", "r²SCAN+U single point, 13 runs (spin-polarised): from 15 s (30 atoms, 24 k-points) to 4.3 min (90 atoms, 3×3×3 k-mesh) on 16 vCPUs, summing to 27 min.", "Together these used 17 vCPU-hours.", "Its runs, timed or not, include those on the perfect crystal."]}}